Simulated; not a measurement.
{"formula": "Ba3SrRe2N6", "space_group": "P-3m1", "property": "band gap", "method": {"name": "HSE06, without phonons or spin–orbit coupling, but for the values that name the coupling", "program": "dft", "known_error": "In our tests on 150 semiconductors to which it gave 1 to 4 eV, HSE06 missed the measured gap by 0.3 eV on average, and was up to about 1 eV too narrow in ionic ones."}, "notes": ["The change that spin–orbit coupling makes to the gap is from HSE06 made self-consistent with it.", "In our tests on 16 gaps under 4 eV, HSE06 with the coupling was 0.2 eV narrower than measured on average, and it can be 1 eV narrower in an ionic crystal."], "values": {"band_gap_eV": 3.08, "gap_type": "direct", "valence_top_at": "A", "conduction_bottom_at": "A", "least_direct_gap_eV": 3.08, "band_gap_with_spin_orbit_eV": 3.02, "least_direct_gap_with_spin_orbit_eV": 3.02}, "structure": {"cell": {"a": 6.392, "c": 7.37}, "sites": [["Ba", "1a", 0, 0, 0], ["Ba", "2d", "1/3", "2/3", 0.2736], ["Sr", "1b", 0, 0, 0.5], ["Re", "2d", "1/3", "2/3", 0.7581], ["N", "6i", 0.1733, 0.8267, 0.732]], "relaxed_in": "r²SCAN", "starting_structure": "a calculated one from the Alexandria database"}, "ground_state": {"method": "r²SCAN", "program": "dft", "energy_above_hull_meV_per_atom": 0, "band_gap_eV": 2.39, "band_gap_with_spin_orbit_eV": 2.33, "magnetic_order": "none"}, "run_times": {"this_property": ["HSE06 single point with band energies (12 atoms, 36 k-points, bands at 3 k-points): 11 s on 16 vCPUs (AMD EPYC).", "HSE06 single point (12 atoms, 18 k-points): 7 s on 16 vCPUs (AMD EPYC).", "HSE06+SOC single point (12 atoms, 18 k-points): 70 s on 16 vCPUs (Intel Xeon).", "Together these used 23 vCPU-minutes."]}}